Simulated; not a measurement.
{"formula": "CdZn2O3", "space_group": "Cc", "property": "band gap under pressure", "method": {"name": "r²SCAN, from cells of slightly less and more volume with the shape and atoms relaxed, at 0 K", "program": "dft", "known_error": "In our tests of r²SCAN on nine mostly stiff crystals without moments, the gap's dE/d ln V was on average 1.0 eV from the measured one and its dE/dP 7 meV per GPa, though a soft crystal's error per GPa can be many times that."}, "notes": ["The remaining notes are on the crystal's structure and ground state.", "The gap of an oxide of Zn, Cd, In or tetravalent Sn in r²SCAN is often half the real one."], "caution": "Some of these results are doubtful; see the notes after them.", "values": {"gap_slope_with_pressure_meV_per_GPa": 2.4, "gap_slope_with_log_volume_eV": -0.32, "least_direct_gap_slope_with_log_volume_eV": -0.32, "hydrostatic_bulk_modulus_GPa": 133}, "structure": {"cell": {"a": 5.761, "b": 10.081, "c": 5.713, "beta": 108.58}, "sites": [["Cd", "4a", 0, 0.0876, 0], ["Zn", "4a", 0.0004, 0.4176, 0.0068], ["Zn", "4a", 0.0017, 0.2558, 0.508], ["O", "4a", 0.0987, 0.4189, 0.3716], ["O", "4a", 0.1405, 0.2671, 0.8741], ["O", "4a", 0.1429, 0.0986, 0.403]], "relaxed_in": "r²SCAN", "starting_structure": "a calculated one from the Alexandria database"}, "ground_state": {"method": "r²SCAN", "program": "dft", "energy_above_hull_meV_per_atom": 47, "band_gap_eV": 0.57, "magnetic_order": "none"}, "notes_on_the_results": {"notes": ["With 2% less and more volume (steps of 0.02 in ln V), and the shape and atoms relaxed, the pressure changes by +2.78 and −2.55 GPa, which is a bulk modulus of 133 GPa. Each 1% of volume changes a by 0.36%, b by 0.27% and c by 0.41%, and the angles too.", "The r²SCAN gap changes by +6 meV when squeezed and by −7 meV when stretched, so dE/d ln V is −0.32 eV and dE/dP is 2.4 meV per GPa.", "The gap stays direct, so the least direct gap has nearly the same slope.", "A slope of under 1 eV in the volume is within the method's error, so even its sign is unsure."]}, "run_times": {"this_property": ["r²SCAN relaxation in a fixed cell, 9 runs (12 atoms, 294 k-points): from 15 s (2 steps) to 27 s (4 steps) on 16 vCPUs (AMD EPYC), summing to 3.1 min.", "r²SCAN single point with band energies, 3 runs (12 atoms, bands at 75 k-points): from 7 s (135 k-points) to 11 s (160 k-points) on 16 vCPUs (AMD EPYC), summing to 27 s.", "Together these used 58 vCPU-minutes."]}}